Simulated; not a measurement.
{"formula": "Ga2SnBi2", "space_group": "P4/mbm", "property": "optical response and colour of a metal", "method": {"name": "r²SCAN+rVV10", "program": "dft", "known_error": "In our tests on 21 metals, its reflectance near 633 nm missed the measured one by 4 percentage points in the median, but by 19 to 28 in copper, TiN and AuAl₂, and in an earlier test by 38 in VN."}, "notes": ["The spectrum is that of independent particles, without local fields or spin–orbit coupling. The free electrons' damping isn't calculated, but taken as 0.1 eV. The transitions between bands are smeared by 0.1 eV, and their lifetimes, which would smooth peaks and dips, are left out.", "A reflectance is a flat surface's at normal incidence, and the colour is that of its mirror reflection in daylight. They and ε are means over polarisations. The film is free-standing and has that mean ε, and the sunlight is AM1.5G. The sphere is far smaller than the wavelength, and a value for a range is a mean over photon energy.", "The lowest plasmon is taken as the first energy at which ε₁ rises through zero with an ε₂ under 2, or under 5 if that zero is sharp. The strongest peak of energy loss can lie far higher. Over 8 eV ε₁ often grazes zero, so the plasmon can be many eV wide, and another zero could have counted. Its energy hasn't been tested against measurement."], "structure": {"cell": {"a": 8.906, "c": 3.364}, "sites": [["Ga", "4g", 0.1065, 0.6065, 0], ["Sn", "2b", 0, 0, 0.5], ["Bi", "4h", 0.3084, 0.8084, 0.5]], "relaxed_in": "r²SCAN+rVV10", "starting_structure": "a calculated one from the Alexandria database"}, "values": {"unscreened_plasma_energy_of_free_electrons_eV": 6.78, "least_unscreened_plasma_energy_over_polarisations_eV": 6.21, "polarisation_of_plasmon_and_onset": "along c", "lowest_plasmon_eV": 13.45, "interband_onset_eV": null, "reflectance_percent": {"450 nm": 79, "550 nm": 80, "633 nm": 81, "650 nm": 81}, "permittivity_at_633_nm": {"ε1": -33, "ε2": 30}, "interband_ε2": {"0.5 eV": 132, "0.75 eV": 97, "1 eV": 89, "1.25 eV": 71, "1.5 eV": 46, "2 eV": 28, "3 eV": 12, "5 eV": 2.2}, "plasmonic_quality_−ε1/ε2_at_633_nm": 1.1, "colour_CIELAB": {"L*": 92, "a*": 0, "b*": 1, "C*": 1}, "sunlight_absorbed_by_an_opaque_piece_percent": 19, "daylight_through_a_10_nm_film_percent": 12, "width_of_hyperbolic_range_eV": 0.0, "absorption_of_a_small_sphere_in_water_um2_per_um3": {"400 to 700 nm": 6.8, "700 to 1350 nm": 1.7}, "mean_interband_ε2_from_800_to_2500_nm": 84}, "ground_state": {"method": "r²SCAN+rVV10", "program": "dft", "energy_above_hull_meV_per_atom": 206, "magnetic_order": "none"}, "notes_on_the_results": {"notes": ["The free electrons' plasma energy is 6.78 eV (6.2 across c and 7.8 along c). The plasmon is given for light polarised along c, where the crystal conducts best. With the transitions between bands, the lowest plasmon lies at 13.45 eV, where that polarisation's ε₁ rises through zero and ε₂, with the free electrons' part, is 0.35.", "For light polarised along c, the ε₂ of the transitions between bands is already over 1 at 0.3 eV, the lowest energy that is looked at, so no onset is given. A clear window, in which it stays under 1 just above the plasmon, is looked for only where the plasmon lies under 5 eV.", "The absorption of a small sphere of it in water has no strong, clear peak between 0.5 and 5 eV, but rises to 77 μm² per μm³ by 5 eV. The sphere's plasmon needs ε₁ near −3.5 and a small ε₂."]}, "run_times": {"this_property": ["r²SCAN+rVV10 single point with independent-particle optics (10 atoms, 224 k-points, 112-point k-mesh for the optics, 148 bands, k·p interpolation between the k-points): 2.0 min on 4 vCPUs (AMD EPYC)."]}}